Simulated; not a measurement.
{"formula": "AgZr2Se4", "space_group": "Fd-3m", "property": "orbital make-up of the electronic states", "method": {"name": "r²SCAN+rVV10, with Löwdin's projections of the states", "program": "our DFT code", "known_error": "In our tests on 61 crystals, our DFT code and VASP agreed within 0.05 eV on a centre and 1 point on a share nine times in ten, but another choice of orbitals often changes a share by 10 to 60% of itself, and typically moves a centre by 0.1 eV, or by 0.3 for an early metal's d and 0.7 for a metal's p."}, "notes": ["Our DFT code projects the states on free atoms' orbitals, made orthogonal by Löwdin's method, and our own script averages over energy, so counts and shares are approximate.", "A shell's centre is the mean energy of the middle 80% of its filled states, over all its element's atoms, and its marks are the means around their 10% and 90% points. Its count includes its share of the bonds, so a formally empty shell has one too.", "Energies are from the Fermi level, and states are counted down to −12 eV, or −17 for Zr 4d and Se 4p. A shell may have gaps between its marks, so its centre is a mean and needn't be a level. Weight in a distant band can pull a mark far out, and the centre too.", "Densities of states are of both spins, and are converged to about 5%, except beside narrow peaks and in dips. Those at the Fermi level are averaged over about 0.1 eV, so beside a steep edge they take in its tail.", "The rest of the states lies in shells that aren't named, such as most elements' outer s, or in no orbital, as between the atoms. Most metals' empty p shells aren't projected on, so their neighbours' counts and shares take in part of that weight.", "These states are calculated without spin–orbit coupling, which would split Se 4p."], "values": {"filled_shells": {"Ag 4d": {"electrons_per_atom": 9.8, "centre_eV": -4.75, "lower_mark_eV": -5.8, "upper_mark_eV": -2.8}, "Zr 4d": {"electrons_per_atom": 2.7, "centre_eV": null, "lower_mark_eV": null, "upper_mark_eV": -0.5}, "Se 4p": {"electrons_per_atom": 4.6, "centre_eV": -4.05, "lower_mark_eV": -5.8, "upper_mark_eV": -2.3}}, "states_at_the_fermi_level_per_eV_per_atom": 0.56, "mean_states_per_eV_per_atom_in_ranges_from_the_fermi_level": {"−1.5 to 0 eV": 0.11, "−0.3 to 0 eV": 0.36, "0 to 0.3 eV": 0.59, "0 to 1.5 eV": 0.72}, "shares_at_the_fermi_level_percent": {"Zr 4d": 81, "Se 4p": 11, "Ag 4d": 1, "the rest": 7}, "states_at_the_fermi_level_per_eV_per_atom_of_its_element": {"Ag 4d": 0.024, "Zr 4d": 1.59, "Se 4p": 0.11}}, "structure": {"origin_choice": 2, "cell": {"a": 11.163}, "sites": [["Ag", "8a", 0.125, 0.125, 0.125], ["Zr", "16d", 0.5, 0.5, 0.5], ["Se", "32e", 0.2575, 0.2575, 0.2575]], "relaxed_in": "r²SCAN+rVV10", "starting_structure": "a calculated one from the Alexandria database"}, "ground_state": {"method": "r²SCAN+rVV10", "program": "our DFT code", "energy_above_hull_meV_per_atom": 97, "magnetic_order": "none"}, "notes_on_the_results": {"notes": ["Part of Zr 4d lies far down, among the s bands, which pull its lower mark down to −9.7 eV, and can pull its centre too, which comes out at −3.85 eV, so neither is given as a value.", "Within 1.5 eV of the Fermi level the density of states, per eV and atom and averaged over about 0.1 eV, is highest (1.55) at the upper end of that range. Unaveraged, it is under 0.002, as in a gap or a very light band, from about −1.23 to −0.73 eV."]}, "run_times": {"this_property": ["Our DFT code, r²SCAN+rVV10 single point with density of states (14 atoms, 6×6×6 k-mesh, 10×10×10 k-mesh for the density of states): 21 s on 16 vCPUs (Intel Xeon)."]}}